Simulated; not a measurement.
{"formula": "AgGaS2", "space_group": "I-42d", "property": "sound speeds, the Debye temperature, and rough estimates of the thermal conductivity", "method": {"name": "Christoffel's equation for sound, starting from the crystal as relaxed in BEEF-vdW", "program": "VASP 6.6.1", "run_in": "BEEF-vdW", "by_quantity": ["Debye temperature, longitudinal speed of sound, transverse speed of sound: BEEF-vdW, from the elastic constants"], "in_general": "The elastic constants, from strained cells in the ground state's own method, give the speeds and the Debye temperature. Cahill's model gives the conductivity of a glass, and Slack's formula a rough one for the crystal, with no scattering calculated and the anharmonicity guessed from Poisson's ratio. In our test on 51 measured crystals, with r²SCAN's elastic constants, Slack's was typically off by a factor of 2.6, either way. The ground state's own program gives the stresses. Our own scripts fit the elastic constants to them, and apply the published formulas."}, "values": {"longitudinal_sound_speed_of_a_polycrystal_in_km/s": 4.23, "shear_sound_speed_of_a_polycrystal_in_km/s": 2.06, "Debye_mean_of_the_sound_speeds_in_km/s": 2.3, "highest_sound_speed_in_any_direction_in_km/s": 4.48, "lowest_sound_speed_in_any_direction_in_km/s": 1.62, "acoustic_impedance_of_a_polycrystal_in_MRayl": 18.7, "Debye_temperature_from_the_elastic_constants_in_K": 241, "least_lattice_thermal_conductivity_at_300_K_by_Cahill's_model_in_W/(m_K)": 0.55, "lattice_thermal_conductivity_at_300_K_by_Slack's_formula_in_W/(m_K)": 1.4}, "structure": {"cell": {"a": 5.866, "c": 10.566}, "sites": [["Ag", "4a", 0, 0, 0], ["Ga", "4b", 0, 0, 0.5], ["S", "8d", 0.2913, 0.25, 0.125]], "relaxed_in": "BEEF-vdW", "starting_structure": "a measured one from the Crystallography Open Database"}, "notes_on_the_results": {"notes": ["Sound, from the elastic constants by VASP's BEEF-vdW: in a polycrystal 4.23 km/s lengthwise and 2.06 in shear, from a bulk modulus of 54.2 GPa, a shear modulus of 18.7 GPa and a density of 4.42 g/cm³. Its acoustic impedance is 18.7 MRayl.", "The three waves' speeds in km/s are 4.09, 2.52 and 2.30 along a; 3.84, 2.30 and 2.30 along c. Over all directions they range from 1.62 to 4.48.", "Debye temperature: 241 K, from a mean speed of 2.30 km/s, which is over the single crystal's directions and weights the slowest waves most.", "Cahill's model gives 0.55 W/(m K) at 300 K for the conductivity that its lattice would have as a glass, which is roughly the least that it could have.", "Slack's formula gives 1.4 W/(m K) at 300 K, for 8 atoms in the primitive cell and a Grüneisen parameter of 2.09, which is only guessed from Poisson's ratio, 0.35. No scattering of phonons was calculated."]}, "run_times": {"this_calculation": ["The learned potential PET-OMat, finite-difference Hessian to precondition DFT's relaxation, 5 runs (8 atoms): 7 to 12 s each on 4 vCPUs (AMD EPYC), summing to 54 s.", "VASP, BEEF-vdW relaxation in a fixed cell for the elastic constants, 5 runs (8 atoms, 5×5×5 k-mesh): from 1.7 min (2 steps) to 5.9 min (4 steps) on 16 vCPUs (AMD EPYC), summing to 20 min.", "Together these used 5.5 vCPU-hours."]}}